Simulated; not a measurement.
{"formula": "MgHg2CdS4", "space_group": "I-42m", "property": "infrared spectrum", "method": {"name": "r²SCAN+rVV10, from the harmonic vibrations at Γ and the Born charges, with the response to a field in r²SCAN", "program": "dft", "known_error": "In our tests of r²SCAN on 200 measured infrared and Raman lines of 41 crystals, half of the frequencies were within 1.6% and nine in ten within 7%, soft ones worst, but no intensity was compared with a measurement."}, "notes": ["By symmetry, the optical modes are 2A1 + 2B1, seen in Raman spectra alone; 4B2 + 6E, seen in both Raman and infrared spectra; and A2, seen in neither.", "Only a few kinds of bond are examined in naming a mode's motion, so it may also stretch others.", "The lines are at their harmonic, transverse frequencies. Stability away from Γ wasn't calculated. Intensities are areas, averaged over directions and for a mole of the formula as it's written. A relative one has the largest as 100, and is null where symmetry forbids the line. Brackets give the direction of the field that is absorbed. Only the main shares of the kinetic energy are given.", "The values leave out spin–orbit coupling.", "The remaining notes are on the crystal's structure and ground state.", "Without spin–orbit coupling, a narrow gap in r²SCAN+rVV10 of a compound of Sb, Te, Hg or Tl can be too wide as well as too narrow."], "values": {"infrared_active_lines": 10, "strongest_line_cm-1": 225, "its_intensity_km_per_mol": 948, "total_intensity_km_per_mol": 2770, "highest_polar_longitudinal_frequency_cm-1": 365, "lines": [{"frequency_cm-1": 26, "symmetry": "B1", "relative_intensity": null, "raman_active": true, "kinetic_energy": "Hg 95%"}, {"frequency_cm-1": 35, "symmetry": "E (⊥ c)", "relative_intensity": 3, "raman_active": true, "kinetic_energy": "Cd 45%, Hg 33%, S 16%"}, {"frequency_cm-1": 55, "symmetry": "E (⊥ c)", "relative_intensity": 1, "raman_active": true, "kinetic_energy": "Hg 87%"}, {"frequency_cm-1": 78, "symmetry": "B2 (∥ c)", "relative_intensity": 0, "raman_active": true, "kinetic_energy": "Cd 67%"}, {"frequency_cm-1": 150, "symmetry": "B2 (∥ c)", "relative_intensity": 20, "raman_active": true, "kinetic_energy": "S 48%, Hg 31%, Mg 19%"}, {"frequency_cm-1": 162, "symmetry": "E (⊥ c)", "relative_intensity": 33, "raman_active": true, "kinetic_energy": "S 39%, Cd 29%, Mg 21%"}, {"frequency_cm-1": 225, "symmetry": "E (⊥ c)", "relative_intensity": 100, "raman_active": true, "kinetic_energy": "S 84%"}, {"frequency_cm-1": 246, "symmetry": "B2 (∥ c)", "relative_intensity": 52, "raman_active": true, "kinetic_energy": "S 71%, Mg 16%", "motion": "stretches Cd–S"}, {"frequency_cm-1": 268, "symmetry": "A2", "relative_intensity": null, "raman_active": false, "kinetic_energy": "S 100%"}, {"frequency_cm-1": 270, "symmetry": "E (⊥ c)", "relative_intensity": 2, "raman_active": true, "kinetic_energy": "S 89%", "motion": "stretches Cd–S"}, {"frequency_cm-1": 278, "symmetry": "A1", "relative_intensity": null, "raman_active": true, "kinetic_energy": "S 100%", "motion": "stretches Cd–S"}, {"frequency_cm-1": 282, "symmetry": "B1", "relative_intensity": null, "raman_active": true, "kinetic_energy": "S 95%"}, {"frequency_cm-1": 285, "symmetry": "A1", "relative_intensity": null, "raman_active": true, "kinetic_energy": "S 100%"}, {"frequency_cm-1": 342, "symmetry": "E (⊥ c)", "relative_intensity": 56, "raman_active": true, "kinetic_energy": "Mg 56%, S 44%", "motion": "stretches Mg–S"}, {"frequency_cm-1": 343, "symmetry": "B2 (∥ c)", "relative_intensity": 25, "raman_active": true, "kinetic_energy": "Mg 51%, S 49%", "motion": "stretches Mg–S"}]}, "structure": {"cell": {"a": 5.839, "c": 11.551}, "sites": [["Mg", "2a", 0, 0, 0], ["Hg", "4d", 0, 0.5, 0.25], ["Cd", "2b", 0, 0, 0.5], ["S", "8i", 0.2431, 0.2431, 0.12]], "relaxed_in": "r²SCAN+rVV10", "starting_structure": "a calculated one from the Alexandria database"}, "ground_state": {"method": "r²SCAN+rVV10", "program": "dft", "energy_above_hull_meV_per_atom": 42, "magnetic_order": "none"}, "notes_on_the_results": {"notes": ["The Born charges, as means over directions and each element's atoms, are 1.92 for Mg, 2.59 for Hg, 2.22 for Cd and −2.33 for S."]}, "run_times": {"this_property": ["r²SCAN+rVV10 finite-difference Γ-point phonons with their ground state (8 atoms, 147 k-points): 39 s on 16 vCPUs (AMD EPYC).", "r²SCAN DFPT permittivity and Born charges with their ground state (8 atoms, 147 k-points, further k-points of its own for the field's response): 43 s on 16 vCPUs (AMD EPYC).", "Together these used 22 vCPU-minutes."]}}